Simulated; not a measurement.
{"formula": "Ba2Pt6GaAl", "space_group": "R-3m", "property": "electric field gradients and quadrupole couplings", "method": {"name": "r²SCAN", "program": "dft", "known_error": "These runs use's own PAW data, which differ from the ground state's."}, "notes": ["The gradients are for atoms at rest. Vzz is the tensor's principal value of largest size. A coupling is the size of eQVzz/h, for the isotope's tabulated quadrupole moment Q (Stone, IAEA, INDC(NDS)-0833, 2021).", "Spin–orbit coupling is left out, which can move the gradients at and beside Pt. In our tests it moved some heavy elements' by next to nothing, and Bi's in Bi₂Se₃ by over half.", "We haven't compared a gradient at Pt with measurement, so the known error doesn't cover it."], "caution": "Some of these results are doubtful; see the notes after them.", "structure": {"cell": {"a": 6.79, "c": 16.43}, "sites": [["Ba", "6c", 0, 0, 0.206], ["Pt", "18h", 0.1321, 0.8679, 0.622], ["Ga", "3a", 0, 0, 0], ["Al", "3b", 0, 0, 0.5]], "relaxed_in": "r²SCAN", "starting_structure": "a calculated one from the Alexandria database"}, "values": {"sites": {"Ba": {"Vzz_1e21_V_per_m2": -6.64, "asymmetry": 0.0, "isotope": "137Ba", "quadrupole_coupling_size_MHz": 37.9, "highest_NQR_line_MHz": 18.9}, "Pt": {"Vzz_1e21_V_per_m2": 27.8, "asymmetry": 0.77, "Vzz_axis": "at 81° to its shortest bond (to Ga)"}, "Ga": {"Vzz_1e21_V_per_m2": 14.4, "asymmetry": 0.0, "isotope": "69Ga", "quadrupole_coupling_size_MHz": 59.6, "highest_NQR_line_MHz": 29.8}, "Al": {"Vzz_1e21_V_per_m2": -4.7, "asymmetry": 0.0, "isotope": "27Al", "quadrupole_coupling_size_MHz": 16.7, "highest_NQR_line_MHz": 5.0}}}, "ground_state": {"method": "r²SCAN", "program": "dft", "energy_above_hull_meV_per_atom": 76, "magnetic_order": "none"}, "notes_on_the_results": {"notes": ["By Löwdin's projections in the DFT code, Pt's d orbitals hold 9.09 electrons, and dxy + dx²−y² − (dxz + dyz)/2 − dz² is −0.14, with z along the axis of Vzz. These counts move charge from anions to cations, so they compare only between sites with like neighbours, and to about 0.03 electron. A positive imbalance makes Vzz more positive, but uneven p orbitals, which aren't counted, often outweigh it.", "The gradient at Pt is what is left of large parts that cancel.", "At Ba, Ga and Al, a coarser mesh of k-points may change the gradient by up to a quarter, or by 0.04 × 10²¹ V/m² where it is small."]}, "run_times": {"this_property": ["r²SCAN single point with electric field gradients (10 atoms, 12×12×12 k-mesh): 69 s on 4 vCPUs (Intel Xeon).", "r²SCAN single point with electric field gradients on a coarser k-mesh as a check (10 atoms, 1,024 k-points): 85 s on 4 vCPUs (Intel Xeon).", "r²SCAN single point (10 atoms, 432 k-points): 41 s on 4 vCPUs (Intel Xeon).", "Together these used 13 vCPU-minutes."]}}